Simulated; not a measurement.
{"formula": "SrAg2In2", "space_group": "C2/m", "property": "Bader charges", "method": {"name": "r²SCAN, with Bader's analysis of the density", "program": "our DFT code", "known_error": "In our tests on over 100 crystals, our DFT code's and VASP's mean charges of an element differed by 0.01 e in the median, and by about 0.3 e at most, in perchlorates, where our DFT code's match a calculation with all the electrons."}, "notes": ["A Bader charge is not an oxidation state: in a salt it's usually smaller, and in an alloy it also counts how the atoms share the space.", "Our own script averages the atoms' charges, and gives any maximum of the density on a bond between two like atoms of a non-metal or metalloid to those atoms.", "Electrons between the atoms, as in an electride, count as an atom's unless the density has a maximum there."], "caution": "The crystal's structure or ground state is in some doubt; see the notes after the results.", "structure": {"cell": {"a": 6.948, "b": 7.108, "c": 6.138, "beta": 121.43}, "sites": [["Sr", "2a", 0, 0, 0], ["Ag", "4h", 0, 0.209, 0.5], ["In", "4i", 0.3967, 0, 0.728]], "relaxed_in": "r²SCAN", "starting_structure": "a calculated one from the Alexandria database"}, "values": {"mean_charges_e": {"Sr": 1.43, "Ag": -0.6, "In": -0.12}, "mean_basin_volumes_Å3": {"Sr": 21.5, "Ag": 25.9, "In": 28.0}}, "ground_state": {"method": "r²SCAN", "program": "our DFT code", "energy_above_hull_meV_per_atom": 47, "magnetic_order": "none"}, "notes_on_the_results": {"notes": ["The remaining notes are on the crystal's structure and ground state.", "Another structure of this formula, one built by analogy with a form of SrAu₂In₂, in space group Pnma, lies 21 meV per atom below the crystal."]}, "run_times": {"this_property": ["Our DFT code, r²SCAN single point with Bader charges (5 atoms, 800 k-points): 43 s on 4 vCPUs (Intel Xeon)."]}}